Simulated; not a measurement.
{"material": "amorphous SiO₂/largely crystalline HfO₂ with an oxide layer of 75% Ti and 25% In", "family": "dipole layers between amorphous silica and largely crystalline hafnia", "design": {"dopant": "In", "codopant": "Ti", "share": 75}, "added_cations_1e14_per_cm2": {"In": 1.81, "Ti": 5.44}, "method": "Learned potentials made this structure. NEP89 quenched the two films, and PET-MAD relaxed them, and then, with every mass set to 25 u, melted the middle of the stack at 5000 K, held it at 3200 K for 4.5 ps, cooled it to 1400 K in 9 ps and then to 100 K, and relaxed it. r²SCAN at 500 eV (PAW, Γ point, dipole correction) then relaxed it for up to 12 steps, towards 0.12 eV/Å. Atoms tagged 0 stayed where the potentials put them, and those tagged 2 moved as one body. The undoped stacks' and crystalline oxides' values were calculated beforehand in the DFT code, with the same PAW files. A threshold shift is the vacuum step of a blank, which is the same stack with a layer of HfO₂, less this stack's.", "check_against_measurements": "This method missed its check: for six elements, differences between mean shifts were 0.32 V off, where 0.25 was allowed and predicting no change gives 0.44. That supports a large change's direction, and not its size. The other quantities are unchecked. No measured shift was compared for In. Measured with Ti alone, in other stacks: about +0.25 V for 1 nm of its oxide (Maeng et al., Applied Physics Letters 96, 082905, 2010).", "limits": "There is no silicon channel, gate metal or fixed charge, and the layer was put at the interface by hand. The potentials have no explicit long-range electrostatics. PET-MAD's energies favour large dipoles more than r²SCAN's do, so it probably exaggerates differences between layers. The slab's free faces can set its gap. The melt's height is fixed by an assumed volume for each oxide, which the added thickness mostly repeats.", "note": "This is one small glass. Its step scatters from glass to glass by 0.6 to 1.2 V, depending on the layer, so only the mean of many is a prediction. A state's shares are as the DFT code divides it among the atoms, and another division would give other shares.", "zero_of_the_shifts": "The blank only adds HfO₂ to HfO₂, which should shift nothing, yet its vacuum step lies 0.26 ± 0.05 V from that of the stack with no layer, for an unknown cause. So the zero of these shifts is unsure by about that much, and those from the blank were mostly more negative than the measured ones. This layer's mean shift is negative from the blank and positive from the stack with no layer, so the calculation doesn't show which way it moves a threshold.", "threshold_shift_of_all_cells_V": {"mean": -0.133, "standard_error": 0.06, "cells": 127, "mean_from_the_stack_with_no_layer": 0.128}, "r2SCAN": {"vacuum_step_hafnia_less_silica_eV": -1.117, "slab_gap_eV": 2.565, "highest_filled_state_shares": {"O": 0.95, "Si": 0.0, "Hf": 0.05, "Ti": 0.0, "In": 0.0}, "lowest_empty_state_shares": {"O": 0.16, "Si": 0.03, "Hf": 0.0, "Ti": 0.81, "In": 0.0}, "threshold_shift_V": -0.807, "largest_force_left_eV_per_angstrom": 0.084, "dopants": {"In": {"effective_coordination_number": 4.38, "oxygen_bond_angstrom": 2.076, "share_of_its_oxygens_on_Si": 0.38, "share_of_its_oxygens_on_Hf": 0.5}, "Ti": {"effective_coordination_number": 4.35, "oxygen_bond_angstrom": 1.871, "share_of_its_oxygens_on_Si": 0.54, "share_of_its_oxygens_on_Hf": 0.25}}, "Si_O_Si_bridges": 40, "oxygens_on_one_Si": 15, "O_O_bonds": 0}, "structure_from_the_learned_potentials": {"cell_angstrom": [10.5, 10.5, 29.0], "elements": "O O O O O Si O Si O O O O Si O Si O Si O Si O O O O Si O Si Si Si O Si O O O Si O Si Si O Si Si O O Si O O Si O Si O O O O O O O Si Si O O O O Si O O O O O O Si O O Si O O O O Hf O Hf Hf Hf Hf O O O O O O O Hf O O O O O O Hf O Hf Hf O O O O O O Hf O O O O Hf O Hf O O O Hf O Hf O O O O Hf O O O O O Hf Hf Hf O O Hf Hf O O Hf O Hf Hf Hf O O O O Ti O O O In O O Ti O O Ti In O Ti Ti O O Ti O", "tags": "11101000101010011001111111101001000111111101001000110011101000000100001011211122222121222121112122121111212211212121222222112212221211111211211211111111111111111111111", "positions_angstrom": [[3.35, 2.045, 9.705], [2.173, 7.486, 9.607], [4.232, 5.948, 12.088], [7.817, 4.798, 8.025], [2.394, 7.197, 16.288], [1.522, 1.25, 6.274], [5.402, 3.393, 7.768], [4.64, 0.647, 6.405], [7.42, 9.905, 10.611], [2.52, 8.545, 5.454], [4.038, 4.786, 9.779], [1.077, 5.396, 6.755], [4.17, 0.7, 9.397], [9.558, 6.74, 7.986], [8.636, 4.002, 6.868], [9.288, 1.067, 9.203], [0.994, 6.85, 10.557], [3.071, 0.876, 6.16], [10.462, 2.067, 8.627], [0.16, 9.725, 13.616], [0.41, 7.355, 14.532], [7.548, 6.268, 10.093], [1.761, 1.203, 11.822], [10.116, 6.014, 14.95], [8.008, 1.821, 11.352], [7.281, 6.335, 14.615], [10.094, 8.924, 12.308], [1.106, 8.886, 6.171], [0.58, 4.772, 14.762], [4.436, 5.568, 5.773], [0.708, 10.421, 5.711], [0.789, 2.743, 9.891], [4.964, 9.688, 5.771], [10.241, 6.297, 6.566], [1.336, 2.779, 5.668], [6.03, 9.876, 11.503], [3.273, 5.001, 11.204], [4.401, 7.628, 14.155], [2.15, 2.368, 10.784], [8.609, 0.524, 10.603], [1.788, 5.624, 11.188], [9.96, 6.079, 10.25], [2.011, 4.146, 6.301], [9.802, 10.285, 11.416], [1.316, 8.785, 7.798], [4.153, 4.334, 8.252], [9.798, 2.31, 13.172], [5.995, 3.208, 6.244], [0.04, 7.7, 5.788], [4.352, 5.691, 7.394], [8.851, 7.874, 12.269], [7.259, 7.793, 15.259], [7.597, 3.036, 6.138], [9.241, 5.176, 5.899], [2.983, 10.097, 9.474], [8.327, 2.786, 12.626], [5.069, 7.164, 12.76], [9.753, 3.099, 7.61], [5.414, 8.358, 11.691], [5.626, 4.54, 5.379], [3.855, 8.33, 7.693], [4.02, 8.399, 6.063], [4.667, 7.1, 5.327], [5.421, 1.825, 5.639], [1.115, 1.322, 7.819], [5.102, 0.338, 10.614], [2.792, 3.655, 7.654], [5.012, 0.698, 7.989], [2.661, 8.774, 8.715], [3.067, 4.83, 5.259], [2.864, 3.515, 11.703], [8.626, 5.834, 8.954], [2.396, 8.272, 19.655], [5.722, 3.008, 19.816], [2.285, 1.971, 23.74], [0.543, 0.38, 18.158], [4.115, 9.408, 19.549], [4.105, 5.612, 18.17], [7.535, 8.369, 23.313], [2.283, 5.783, 22.218], [0.534, 8.37, 23.316], [0.535, 3.119, 23.315], [7.535, 6.896, 21.925], [9.238, 0.27, 20.034], [0.534, 9.621, 21.731], [7.757, 0.094, 15.115], [0.535, 1.648, 21.925], [5.786, 7.224, 23.739], [0.535, 4.37, 21.732], [5.838, 6.767, 18.455], [9.282, 9.663, 23.686], [4.348, 8.135, 17.71], [2.259, 2.957, 19.972], [9.318, 5.484, 20.058], [9.283, 1.971, 23.739], [6.572, 6.45, 13.069], [4.035, 8.369, 23.316], [7.533, 1.646, 21.925], [5.616, 1.648, 18.22], [5.784, 5.782, 22.217], [7.516, 5.546, 18.244], [9.651, 9.134, 16.235], [5.778, 5.518, 20.104], [8.758, 5.883, 13.989], [2.284, 7.222, 23.741], [2.325, 5.504, 20.083], [5.783, 0.533, 22.215], [9.284, 7.222, 23.74], [5.845, 0.279, 19.927], [0.644, 5.582, 18.22], [4.032, 4.369, 21.734], [0.54, 9.41, 19.561], [7.534, 9.62, 21.729], [2.337, 6.774, 18.277], [4.032, 9.619, 21.732], [9.412, 6.194, 16.385], [2.282, 9.664, 23.689], [2.284, 0.534, 22.216], [0.535, 6.897, 21.926], [9.284, 0.534, 22.214], [5.784, 1.973, 23.74], [5.784, 4.414, 23.691], [9.169, 2.394, 16.307], [9.353, 2.988, 19.632], [7.534, 3.118, 23.316], [4.034, 1.647, 21.926], [1.439, 1.573, 14.721], [4.034, 6.895, 21.929], [7.532, 4.37, 21.732], [2.281, 4.414, 23.692], [7.516, 4.095, 19.633], [9.284, 5.783, 22.216], [7.592, 9.43, 19.584], [0.827, 2.876, 17.832], [7.4, 2.761, 18.048], [2.304, 1.556, 18.524], [4.013, 4.17, 19.629], [9.284, 4.412, 23.689], [2.282, 0.247, 20.101], [9.269, 1.574, 18.184], [5.785, 9.664, 23.688], [0.59, 4.159, 19.618], [9.327, 6.694, 18.321], [4.034, 3.118, 23.316], [2.386, 9.535, 15.531], [9.326, 8.247, 19.728], [7.22, 2.609, 13.801], [5.201, 9.809, 15.592], [8.304, 6.145, 11.797], [8.363, 4.318, 11.996], [6.634, 5.196, 15.526], [3.943, 0.306, 18.116], [0.515, 3.059, 15.726], [0.622, 8.082, 17.892], [5.814, 1.888, 16.127], [0.625, 1.022, 13.264], [7.698, 0.129, 17.888], [3.918, 2.804, 18.055], [0.943, 8.456, 15.882], [7.345, 3.301, 15.806], [5.81, 8.218, 19.852], [3.872, 8.517, 15.74], [6.14, 0.61, 14.705], [0.752, 8.066, 11.577], [6.054, 0.055, 12.952], [7.933, 9.202, 16.29], [7.515, 8.055, 17.933]]}, "structure_after_r2SCAN": {"cell_angstrom": [10.5, 10.5, 29.0], "elements": "O O O O O Si O Si O O O O Si O Si O Si O Si O O O O Si O Si Si Si O Si O O O Si O Si Si O Si Si O O Si O O Si O Si O O O O O O O Si Si O O O O Si O O O O O O Si O O Si O O O O Hf O Hf Hf Hf Hf O O O O O O O Hf O O O O O O Hf O Hf Hf O O O O O O Hf O O O O Hf O Hf O O O Hf O Hf O O O O Hf O O O O O Hf Hf Hf O O Hf Hf O O Hf O Hf Hf Hf O O O O Ti O O O In O O Ti O O Ti In O Ti Ti O O Ti O", "tags": "11101000101010011001111111101001000111111101001000110011101000000100001011211122222121222121112122121111212211212121222222112212221211111211211211111111111111111111111", "positions_angstrom": [[3.424, 2.054, 9.675], [2.251, 7.406, 9.52], [4.432, 5.844, 12.093], [7.817, 4.798, 8.025], [2.852, 7.097, 16.109], [1.522, 1.25, 6.274], [5.402, 3.393, 7.768], [4.64, 0.647, 6.405], [7.485, 9.876, 10.448], [2.52, 8.545, 5.454], [4.054, 4.786, 9.777], [1.077, 5.396, 6.755], [4.196, 0.672, 9.405], [9.558, 6.74, 7.986], [8.636, 4.002, 6.868], [9.318, 1.022, 9.125], [1.11, 6.843, 10.535], [3.071, 0.876, 6.16], [10.462, 2.067, 8.627], [0.357, 9.708, 13.516], [0.827, 7.3, 14.315], [7.63, 6.278, 10.128], [1.883, 1.118, 11.686], [10.523, 5.964, 14.732], [8.117, 1.804, 11.272], [7.619, 6.274, 14.517], [10.231, 8.943, 12.229], [1.106, 8.886, 6.171], [0.946, 4.701, 14.475], [4.436, 5.568, 5.773], [0.708, 10.421, 5.711], [0.811, 2.745, 9.88], [4.964, 9.688, 5.771], [10.241, 6.297, 6.566], [1.336, 2.779, 5.668], [6.152, 9.798, 11.411], [3.361, 4.985, 11.235], [4.758, 7.562, 14.088], [2.199, 2.362, 10.728], [8.667, 0.488, 10.524], [1.918, 5.702, 11.297], [10.08, 6.072, 10.249], [2.011, 4.146, 6.301], [9.851, 10.272, 11.351], [1.316, 8.785, 7.798], [4.153, 4.334, 8.252], [10.042, 2.292, 13.017], [5.995, 3.208, 6.244], [0.04, 7.7, 5.788], [4.352, 5.691, 7.394], [9.02, 7.86, 12.245], [7.632, 7.731, 15.149], [7.597, 3.036, 6.138], [9.241, 5.176, 5.899], [2.978, 10.098, 9.471], [8.561, 2.75, 12.516], [5.338, 7.056, 12.681], [9.753, 3.099, 7.61], [5.609, 8.252, 11.602], [5.626, 4.54, 5.379], [3.855, 8.33, 7.693], [4.02, 8.399, 6.063], [4.667, 7.1, 5.327], [5.421, 1.825, 5.639], [1.115, 1.322, 7.819], [5.122, 0.243, 10.613], [2.792, 3.655, 7.654], [5.012, 0.698, 7.989], [2.661, 8.774, 8.715], [3.067, 4.83, 5.259], [2.885, 3.5, 11.681], [8.626, 5.834, 8.954], [2.934, 8.134, 19.47], [6.27, 2.872, 19.659], [2.853, 1.825, 23.544], [1.092, 0.267, 17.973], [4.654, 9.262, 19.373], [4.644, 5.486, 17.973], [8.102, 8.223, 23.117], [2.851, 5.637, 22.022], [1.102, 8.224, 23.12], [1.103, 2.973, 23.119], [8.103, 6.75, 21.729], [9.782, 0.139, 19.826], [1.102, 9.475, 21.535], [8.191, 0.004, 14.921], [1.103, 1.502, 21.729], [6.353, 7.078, 23.543], [1.103, 4.224, 21.536], [6.387, 6.622, 18.239], [9.85, 9.517, 23.49], [4.846, 8.005, 17.534], [2.806, 2.82, 19.792], [9.884, 5.344, 19.868], [9.851, 1.825, 23.543], [6.841, 6.354, 13.004], [4.603, 8.223, 23.12], [8.101, 1.5, 21.729], [6.157, 1.508, 18.089], [6.352, 5.636, 22.021], [8.079, 5.406, 18.059], [10.124, 9.078, 16.111], [6.336, 5.382, 19.892], [9.094, 5.84, 13.861], [2.852, 7.076, 23.545], [2.879, 5.37, 19.879], [6.351, 0.387, 22.018], [9.852, 7.076, 23.544], [6.401, 0.128, 19.758], [1.186, 5.451, 18.014], [4.6, 4.223, 21.538], [1.078, 9.296, 19.377], [8.102, 9.474, 21.533], [2.879, 6.644, 18.098], [4.6, 9.473, 21.536], [9.935, 6.143, 16.209], [2.85, 9.518, 23.493], [2.851, 0.388, 22.02], [1.102, 6.751, 21.73], [9.852, 0.388, 22.018], [6.352, 1.827, 23.544], [6.351, 4.268, 23.495], [9.678, 2.354, 16.139], [9.922, 2.852, 19.418], [8.102, 2.972, 23.12], [4.602, 1.501, 21.73], [1.794, 1.523, 14.546], [4.602, 6.749, 21.733], [8.1, 4.224, 21.536], [2.849, 4.268, 23.496], [8.073, 3.963, 19.452], [9.852, 5.637, 22.02], [8.131, 9.287, 19.403], [1.398, 2.77, 17.635], [7.94, 2.62, 17.902], [2.858, 1.429, 18.339], [4.565, 4.039, 19.436], [9.852, 4.266, 23.492], [2.835, 0.106, 19.905], [9.818, 1.443, 17.982], [6.352, 9.518, 23.492], [1.146, 4.03, 19.424], [9.871, 6.583, 18.164], [4.602, 2.972, 23.12], [2.779, 9.465, 15.434], [9.869, 8.114, 19.575], [7.512, 2.558, 13.736], [5.626, 9.766, 15.484], [8.566, 6.109, 11.744], [8.584, 4.28, 11.898], [7.042, 5.141, 15.478], [4.493, 0.168, 17.95], [1.024, 3.073, 15.586], [1.126, 7.962, 17.737], [6.304, 1.794, 16.029], [0.833, 0.987, 13.181], [8.208, 0.01, 17.704], [4.468, 2.677, 17.889], [1.387, 8.32, 15.74], [7.812, 3.236, 15.715], [6.347, 8.066, 19.646], [4.307, 8.479, 15.644], [6.559, 0.559, 14.58], [0.879, 8.143, 11.436], [6.333, -0.03, 12.847], [8.404, 9.138, 16.134], [8.065, 7.929, 17.766]]}, "run_times": ["melt and quench of 2 cells with the learned potential PET-MAD, 64 runs (167 atoms): 2,274 to 6,223 s each on 4 vCPUs (AMD EPYC, Intel Xeon).", "r²SCAN relaxation, 128 runs (167 atoms): 106 to 886 s each on 16 vCPUs (AMD EPYC, Intel Xeon).", "HSE06 single point, 4 runs (167 atoms): 436 to 831 s each on 16 vCPUs (AMD EPYC, Intel Xeon)."]}